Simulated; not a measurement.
{"formula": "PtAgAu3", "space_group": "C2/c", "property": "orbital make-up of the electronic states", "method": {"name": "r²SCAN, with Löwdin's projections of the states", "program": "our DFT code", "known_error": "In our tests on 61 crystals, our DFT code and VASP agreed within 0.05 eV on a centre and 1 point on a share nine times in ten, but another choice of orbitals often changes a share by 10 to 60% of itself, and typically moves a centre by 0.1 eV, or by 0.3 for an early metal's d and 0.7 for a metal's p."}, "notes": ["Our DFT code projects the states on free atoms' orbitals, made orthogonal by Löwdin's method, and our own script averages over energy, so counts and shares are approximate.", "A shell's centre is the mean energy of the middle 80% of its filled states, over all its element's atoms, and its marks are the means around their 10% and 90% points. Its count includes its share of the bonds, so a formally empty shell has one too.", "Energies are from the Fermi level, and states are counted down to −12 eV. A shell may have gaps between its marks, so its centre is a mean and needn't be a level. Weight in a distant band can pull a mark far out, and the centre too.", "Densities of states are of both spins, and are converged to about 5%, except beside narrow peaks and in dips. Those at the Fermi level are averaged over about 0.1 eV, so beside a steep edge they take in its tail.", "These states are calculated without spin–orbit coupling, which would split Au 5d and Pt 5d."], "caution": "Some of these results are doubtful; see the notes after them.", "values": {"filled_shells": {"Pt 5d": {"electrons_per_atom": 9.3, "centre_eV": -2.38, "lower_mark_eV": -5.4, "upper_mark_eV": -0.9}, "Ag 4d": {"electrons_per_atom": 9.8, "centre_eV": -4.48, "lower_mark_eV": -6.2, "upper_mark_eV": -2.5}, "Au 5d": {"electrons_per_atom": 9.7, "centre_eV": -4.24, "lower_mark_eV": -6.2, "upper_mark_eV": -2.0}}, "states_at_the_fermi_level_per_eV_per_atom": 0.28, "mean_states_per_eV_per_atom_in_ranges_from_the_fermi_level": {"−1.5 to 0 eV": 0.83, "−0.3 to 0 eV": 0.31, "0 to 0.3 eV": 0.28, "0 to 1.5 eV": 0.28}, "shares_at_the_fermi_level_percent": {"Pt 5d": 26, "Au 5d": 20, "Ag 4d": 3, "the rest": 50}, "states_at_the_fermi_level_per_eV_per_atom_of_its_element": {"Pt 5d": 0.38, "Ag 4d": 0.046, "Au 5d": 0.094}}, "structure": {"cell": {"a": 4.932, "b": 14.536, "c": 4.933, "beta": 106.46}, "sites": [["Pt", "4e", 0, 0.1483, 0.25], ["Ag", "4e", 0, 0.3478, 0.25], ["Au", "4e", 0, 0.5526, 0.25], ["Au", "4e", 0, 0.7513, 0.25], ["Au", "4e", 0, 0.9502, 0.25]], "relaxed_in": "r²SCAN", "starting_structure": "a calculated one from the Alexandria database"}, "ground_state": {"method": "r²SCAN", "program": "our DFT code", "energy_above_hull_meV_per_atom": 26, "magnetic_order": "none"}, "notes_on_the_results": {"notes": ["Within 1.5 eV of the Fermi level the density of states, per eV and atom and averaged over about 0.1 eV, is highest (1.73) at −1.20 eV. Within 1.5 eV of the Fermi level it is lowest (0.27) at +0.50 eV.", "The rest of the states lies in shells that aren't named, such as most elements' outer s, or in no orbital, as between the atoms. At the Fermi level it is so large that the named shells are a poor description. Most metals' empty p shells aren't projected on, so their neighbours' counts and shares take in part of that weight."]}, "run_times": {"this_property": ["Our DFT code, r²SCAN single point with density of states (10 atoms, 8×8×8 k-mesh, 3,150-point k-mesh for the density of states): 54 s on 16 vCPUs (AMD EPYC)."]}}